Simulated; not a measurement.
{"formula": "LiBiMgO4", "space_group": "Imma", "property": "orbital make-up of the electronic states", "method": {"name": "r²SCAN, with Löwdin's projections of the states", "program": "our DFT code", "known_error": "In our tests on 61 crystals, our DFT code and VASP agreed within 0.05 eV on a centre and 1 point on a share nine times in ten, but another choice of orbitals often changes a share by 10 to 60% of itself, and typically moves a centre by 0.1 eV, or by 0.3 for an early metal's d and 0.7 for a metal's p."}, "notes": ["Our DFT code projects the states on free atoms' orbitals, made orthogonal by Löwdin's method, and our own script averages over energy, so counts and shares are approximate.", "A shell's centre is the mean energy of the middle 80% of its filled states, over all its element's atoms, and its marks are the means around their 10% and 90% points. Its count includes its share of the bonds, so a formally empty shell has one too.", "What a shell has below the lowest energy that is counted, as in the 2s bands of N, O and F, is left out, so its count can be short.", "Energies are from the valence-band top, and states are counted down to −12 eV, or −17 for Bi 6s. A shell may have gaps between its marks, so its centre is a mean and needn't be a level. Weight in a distant band can pull a mark far out, and the centre too.", "The shares of the highest filled and the lowest empty state are means over any states that are degenerate with them. Those within 0.3 eV can differ, since a flatter band nearby can outweigh that state.", "The rest of the states lies in shells that aren't named, such as most elements' outer s, or in no orbital, as between the atoms. Most metals' empty p shells aren't projected on, so their neighbours' counts and shares take in part of that weight.", "These states are calculated without spin–orbit coupling, which would split Bi 6p.", "The remaining notes are on the crystal's structure and ground state.", "The gap in r²SCAN is typically 20 to 30% too narrow, by our tests."], "values": {"filled_shells": {"Bi 6s": {"electrons_per_atom": 1.0, "centre_eV": -8.24, "lower_mark_eV": -10.5, "upper_mark_eV": -7.6}, "Bi 6p": {"electrons_per_atom": 1.1, "centre_eV": -3.5, "lower_mark_eV": -4.3, "upper_mark_eV": -2.3}, "O 2p": {"electrons_per_atom": 5.1, "centre_eV": -1.53, "lower_mark_eV": -4.0, "upper_mark_eV": -0.3}}, "shares_within_0.3_eV_of_the_valence_band_top_percent": {"O 2p": 98, "the rest": 2}, "shares_within_0.3_eV_of_the_conduction_band_bottom_percent": {"O 2p": 52, "Bi 6s": 21, "the rest": 27}, "shares_of_the_highest_filled_state_percent": {"O 2p": 98, "the rest": 1}, "shares_of_the_lowest_empty_state_percent": {"O 2p": 49, "Bi 6s": 20, "the rest": 31}}, "structure": {"cell": {"a": 6.104, "b": 6.464, "c": 8.672}, "sites": [["Li", "4e", 0, 0.25, 0.6404], ["Bi", "4a", 0, 0, 0], ["Mg", "4c", 0.25, 0.25, 0.25], ["O", "8h", 0, 0.0265, 0.2346], ["O", "8i", 0.2353, 0.25, 0.0049]], "relaxed_in": "r²SCAN", "starting_structure": "a calculated one from the Alexandria database"}, "ground_state": {"method": "r²SCAN", "program": "our DFT code", "energy_above_hull_meV_per_atom": 12, "magnetic_order": "none"}, "run_times": {"this_property": ["Our DFT code, r²SCAN single point with density of states (14 atoms, 5×5×5 k-mesh, 11×11×11 k-mesh for the density of states): 25 s on 16 vCPUs (Intel Xeon)."]}}